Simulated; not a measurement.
{"formula": "Hf2Au6In", "space_group": "C2/m", "property": "relaxed structure and formation energy", "method": {"name": "r²SCAN", "program": "our DFT code", "known_error": "On alloys and other crystals with few anions or none in our tests, it missed measured formation enthalpies by 0.05 eV per atom and volumes by 1.5% on average. Its competing phases and elements may have used any of our builds. Put on one zero, their energies agreed within 0.13 meV per atom in nine of ten, but about one magnetic run in fifty ended in another state."}, "notes": ["A learned potential took the relaxation's first steps, and DFT finished it. No distortion of lower symmetry was looked for, except any that an order of spins or orbitals brings, so the crystal may be unstable against one.", "The values with spin–orbit coupling rest on a further run, with no atom moved. All the others leave it out. In our tests on six compounds, our DFT code and VASP differed by 0.01 eV per atom on average in the coupling's effect on the formation energy.", "The hull is built from a list of measured and predicted phases of these elements, in the same method. Most of those were relaxed by a learned potential and then loosely by DFT, which in a few left the potential's cell as it was.", "In our tests the cohesive energies of 22 transition metals missed by 0.4 eV per atom on average, and a compound carries its elements' errors in proportion.", "The states at the Fermi level are averaged over about 0.1 eV.", "A label such as Au1 counts that element's sites, in the structure's order.", "The formation energy is relative to hcp Hf, fcc Au and tetragonal In.", "Our list of phases has no other structure of this formula, so none was compared."], "values": {"formation_energy_eV_per_atom": -0.461, "energy_above_hull_meV_per_atom": 27, "cohesive_energy_eV_per_atom": 4.42, "band_gap_eV": 0.0, "states_at_fermi_level_per_eV_per_atom": 0.24, "unenhanced_sommerfeld_coefficient_mJ_per_K2_per_mol_of_atoms": 0.57, "density_g_per_cm3": 16.44, "volume_Å3_per_atom": 18.56, "magnetic_order": "none", "formation_energy_with_spin_orbit_eV_per_atom": -0.484, "band_gap_with_spin_orbit_eV": 0.0, "states_at_fermi_level_with_spin_orbit_per_eV_per_atom": 0.24, "dimensions_of_bonding": 3, "is_polar": false, "nearest_neighbours_Å": {"Au–Au": 2.87, "Au–In": 2.87, "Hf–Au": 2.89}, "neighbours": {"Hf": "10 Au at 2.89 to 2.95 Å, 2 In at 3.55 Å and 2 Hf at 3.65 Å", "Au1": "3 In (1 at 2.87 and 2 at 2.91 Å), 5 Au at 2.87 to 2.96 Å and 2 Hf at 2.90 Å", "Au2": "5 Au at 2.87 to 2.96 Å, 4 Hf (2 at 2.89, 1 at 2.91 and 1 at 2.95 Å) and 1 In at 2.97 Å", "In": "10 Au (2 at 2.87, 4 at 2.91 and 4 at 2.97 Å)"}, "lowest_mixture_of_other_formulas": [{"formula": "HfAu3", "space_group": "Pmmn", "share_of_atoms": 0.667, "formation_energy_eV_per_atom": -0.505, "structure_is_from": "the Materials Project"}, {"formula": "HfAu2", "space_group": "I4/mmm", "share_of_atoms": 0.167, "formation_energy_eV_per_atom": -0.596, "structure_is_from": "the Materials Project"}, {"formula": "AuIn2", "space_group": "Fm-3m", "share_of_atoms": 0.167, "formation_energy_eV_per_atom": -0.312, "structure_is_from": "the Materials Project"}], "energy_above_that_mixture_meV_per_atom": 27}, "structure": {"cell": {"a": 5.011, "b": 15.344, "c": 5.007, "beta": 119.79}, "sites": [["Hf", "4g", 0, 0.1636, 0], ["Au", "4i", 0.3317, 0, 0.1696], ["Au", "8j", 0.1634, 0.3318, 0.3301], ["In", "2c", 0, 0, 0.5]], "relaxed_in": "r²SCAN", "before_relaxation": {"source": "a calculated one from the Alexandria database", "space_group": "C2/m", "cell": {"a": 5.072, "b": 15.399, "c": 5.037, "beta": 119.7}, "sites": [["Hf", "4g", 0, 0.1636, 0], ["Au", "4i", 0.3315, 0, 0.1693], ["Au", "8j", 0.1631, 0.3317, 0.329], ["In", "2c", 0, 0, 0.5]]}}, "notes_on_the_results": {"notes": ["No lower state came from starting with parallel spins."]}, "run_times": {"relaxation_and_ground_state": ["The learned potential PET-MAD, first guess at the structure, which DFT may not use (9 atoms): 11 s on 4 vCPUs (Intel Xeon).", "Our DFT code, r²SCAN single point, 4 runs (9 atoms): from 17 s (60 k-points, spin-polarised) to 29 s (192 k-points, spin-polarised, light settings) on 4 vCPUs (AMD EPYC), summing to 87 s.", "Our DFT code, r²SCAN single point (9 atoms, 600 k-points): 17 s on 16 vCPUs (AMD EPYC).", "Our DFT code, r²SCAN relaxation (9 atoms, 240 k-points, 5 steps): 18 s on 16 vCPUs (AMD EPYC).", "Our DFT code, r²SCAN single point with band energies (9 atoms, 320 k-points, bands at 432 k-points): 22 s on 16 vCPUs (AMD EPYC).", "Our DFT code, r²SCAN single point with density of states (9 atoms, 120 k-points, 960-point k-mesh for the density of states): 7 s on 16 vCPUs (AMD EPYC).", "Our DFT code, r²SCAN+SOC single point with density of states (9 atoms, 120 k-points, 960-point k-mesh for the density of states): 57 s on 16 vCPUs (AMD EPYC).", "Together these used 39 vCPU-minutes."]}}